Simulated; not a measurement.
{"formula": "Y2MnPt3Si4", "space_group": "P-4m2", "property": "Bader charges", "method": {"name": "r²SCAN, with Bader's analysis of the density", "program": "our DFT code", "known_error": "In our tests on over 100 crystals, our DFT code's and VASP's mean charges of an element differed by 0.01 e in the median, and by about 0.3 e at most, in perchlorates, where our DFT code's match a calculation with all the electrons."}, "notes": ["Sites are numbered by element in the order of the structure's list, and are given only where an element's atoms differ by 0.05 e or more.", "A Bader charge is not an oxidation state: in a salt it's usually smaller, and in an alloy it also counts how the atoms share the space.", "Our own script averages the atoms' charges, and gives any maximum of the density on a bond between two like atoms of a non-metal or metalloid to those atoms.", "Electrons between the atoms, as in an electride, count as an atom's unless the density has a maximum there.", "The values leave out spin–orbit coupling.", "The remaining notes are on the crystal's structure and ground state.", "r²SCAN can give a metal moments that are too large, or that the real one lacks, and can choose the wrong order."], "caution": "The crystal's structure or ground state is in some doubt; see the notes after the results.", "structure": {"cell": {"a": 4.068, "c": 10.315}, "sites": [["Y", "2g", 0, 0.5, 0.2502], ["Mn", "1a", 0, 0, 0], ["Pt", "1b", 0.5, 0.5, 0], ["Pt", "2g", 0, 0.5, 0.6261], ["Si", "1c", 0.5, 0.5, 0.5], ["Si", "1d", 0, 0, 0.5], ["Si", "2g", 0, 0.5, 0.8591]], "relaxed_in": "r²SCAN", "starting_structure": "a calculated one from the Alexandria database"}, "values": {"mean_charges_e": {"Y": 1.79, "Mn": 0.53, "Pt": -2.15, "Si": 0.59}, "charges_of_unlike_sites_e": {"Pt1": -1.61, "Pt2": -2.42, "Si1": 1.18, "Si2": 1.18, "Si3": -0.01}, "mean_basin_volumes_Å3": {"Y": 14.8, "Mn": 12.8, "Pt": 25.1, "Si": 13.3}}, "ground_state": {"method": "r²SCAN", "program": "our DFT code", "energy_above_hull_meV_per_atom": 0, "magnetic_order": "antiferromagnetic"}, "notes_on_the_results": {"notes": ["The remaining notes are on the crystal's structure and ground state.", "In its magnetic order, a distortion shifts atoms by up to 0.01 Å, which is averaged out in the structure that is given."]}, "run_times": {"this_property": ["Our DFT code, r²SCAN single point with Bader charges (20 atoms, 280 k-points, spin-polarised): 61 s on 16 vCPUs (AMD EPYC)."]}}